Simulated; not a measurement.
{"formula": "Zr2FeNiSb2", "space_group": "I-42d", "property": "Mössbauer parameters", "of": {"nucleus": "121Sb"}, "method": {"name": "r²SCAN", "program": "dft", "known_error": "In our tests its isomer shifts missed 16 measured ones by 0.5 mm/s on average, and its quadrupole couplings missed 83 measured ones of various elements, three of them Sb's, by 10% in the median."}, "notes": ["The parameters are for atoms at rest. Velocities are for the γ ray of 37.13 keV. The coupling is eQVzz, for the ground level's tabulated quadrupole moment Q of −543 mb (Stone, IAEA, INDC(NDS)-0833, 2021).", "The isomer shift is against InSb, from the density at the nucleus by a straight line that is fitted to the measured shifts of 16 sites. In our tests that line put InSb itself at +0.47 mm/s, and not at zero. How well it ranks similar crystals hasn't been tested.", "Spin–orbit coupling is left out, which can move the gradients at and beside Sb. In our tests it moved some heavy elements' by next to nothing, and Bi's in Bi₂Se₃ by over half.", "Where the asymmetry is near 1, the signs and Vzz's axis say little."], "caution": "The crystal's structure or ground state is in some doubt; see the notes after the results.", "structure": {"cell": {"a": 6.092, "c": 12.17}, "sites": [["Zr", "8d", 0.246, 0.25, 0.125], ["Fe", "4a", 0, 0, 0], ["Ni", "4b", 0, 0, 0.5], ["Sb", "8d", 0.7548, 0.25, 0.125]], "relaxed_in": "r²SCAN", "starting_structure": "a calculated one from the Open Quantum Materials Database"}, "values": {"sites": {"Sb": {"isomer_shift_mm_per_s": 2.78, "quadrupole_coupling_mm_per_s": 2.14, "Vzz_1e21_V_per_m2": -4.88, "asymmetry": 0.84, "Vzz_axis": "at 35° to its shortest bond (to Fe)"}}}, "ground_state": {"method": "r²SCAN", "program": "dft", "energy_above_hull_meV_per_atom": 0, "magnetic_order": "none"}, "notes_on_the_results": {"notes": ["By Löwdin's projections, Sb's valence shell holds 1.49 s and 3.77 p electrons, of which the p orbital along the axis of Vzz holds 1.26 electrons, and the two across it 1.26 each on average. These counts move charge from anions to cations, so they compare only between sites with like neighbours, and to about 0.03 electron. In our tests an imbalance of under 0.2 electron followed the gradient poorly. In a few test crystals an s electron was worth about −19 mm/s of shift, and a p electron +1.", "The remaining notes are on the crystal's structure and ground state.", "Without spin–orbit coupling, a narrow gap in r²SCAN of a compound of Sb, Te, Hg or Tl can be too wide as well as too narrow."]}, "run_times": {"this_property": ["r²SCAN single point with electric field gradients (12 atoms, 200 k-points): 26 s on 4 vCPUs (AMD EPYC).", "r²SCAN single point (12 atoms, 200 k-points): 36 s on 4 vCPUs (AMD EPYC).", "Together these used 4.1 vCPU-minutes."]}}